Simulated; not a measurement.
{"formula": "Cs2H2F", "space_group": "C2/m", "property": "effective masses", "method": {"name": "r²SCAN+rVV10 without spin–orbit coupling or phonons, as the bare bands' conductivity masses, averaged over each edge's carriers at 300 K", "program": "The DFT code and BoltzTraP2 26.3.1", "known_error": "We have no test on bands as narrow as its holes', whose masses depend strongly on the functional, and whose real carriers often hop as small polarons, while in our tests the electrons' masses of 12 semiconductors were 8% off HSE06's."}, "notes": ["A carrier's mass is the harmonic mean over directions.", "The distance to the next band is the least at one k-point, among the states within 0.1 eV of the edge.", "Coordinates of k are in the reciprocal axes of the conventional cell.", "The remaining notes are on the crystal's structure and ground state.", "The gap in r²SCAN+rVV10 is typically 20 to 30% too narrow, by our tests."], "values": {"electron_mass_mₑ": 0.6, "electron_masses_by_direction_mₑ": {"along b": 0.5, "at 10° from the normal to the ab plane": 0.57, "at 10° from a": 0.8}, "electron_density_of_states_mass_mₑ": 0.6, "effective_density_of_conduction_states_at_300_K_per_cm3": 1.2e+19, "conduction_bottom_at": "zone-boundary point k = (1, 0, −0.5)", "distance_to_the_next_conduction_band_eV": 1.23, "hole_mass_mₑ": 3.4, "hole_masses_by_direction_mₑ": {"at 12° from the normal to the ab plane": 1.6, "along b": 5.4, "at 12° from a": 15}, "hole_density_of_states_mass_mₑ": 5.6, "effective_density_of_valence_states_at_300_K_per_cm3": 3.3e+20, "valence_top_at": "near k = (0, 0.2, 0.5)", "distance_to_the_next_valence_band_eV": 0.44}, "structure": {"cell": {"a": 15.567, "b": 4.276, "c": 9.62, "beta": 126.68}, "sites": [["Cs", "4i", 0.0912, 0, 0.4209], ["Cs", "4i", 0.2036, 0, 0.1234], ["H", "4i", 0.3349, 0, 0.6922], ["H", "4i", 0.4765, 0, 0.9512], ["F", "4i", 0.1403, 0, 0.7693]], "relaxed_in": "r²SCAN+rVV10", "starting_structure": "a calculated one from the Alexandria database"}, "ground_state": {"method": "r²SCAN+rVV10", "program": "dft", "energy_above_hull_meV_per_atom": 64, "magnetic_order": "none"}, "run_times": {"this_property": ["r²SCAN+rVV10 single point with band energies, 5 runs (10 atoms, 40 k-points): from 6 s (bands at 133 k-points) to 18 s (bands at 320 k-points) on 16 vCPUs (Intel Xeon), summing to 59 s.", "BoltzTraP2, band interpolation and Boltzmann transport (10 atoms, 3 bands, 453 irreducible k-points): 4 s on 4 vCPUs (Intel Xeon).", "Together these used 16 vCPU-minutes."]}}